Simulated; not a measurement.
{"formula": "Ca2MgBi2", "space_group": "Cmc2_1", "property": "refractive index and optical absorption", "method": {"name": "r²SCAN with spin–orbit coupling, by independent particles, with the shift that would give HSE06's gap without the coupling, and without excitons, local fields or phonons", "program": "dft", "known_error": "In our tests it missed 15 measured gaps of compounds of Tl, Pb or Bi by 0.4 eV on average, mostly too low, and eight refractive indices were 4% too high."}, "notes": ["Each transition is smeared by 0.1 eV, which limits how well an onset is placed.", "The remaining notes are on the crystal's structure and ground state.", "The ground state's two gaps alone don't show whether spin–orbit coupling has inverted the bands.", "Without spin–orbit coupling, the gap in r²SCAN+rVV10 of a compound of Pb, Bi or Po can be far wider than the real one, as it is in PbTe and Bi₂Te₃.", "With spin–orbit coupling a gap in r²SCAN+rVV10 is usually too narrow, unless the bands are inverted, so it needn't be nearer the real one than the gap without."], "caution": "Some of these results are doubtful; see the notes after them.", "structure": {"cell": {"a": 4.726, "b": 17.624, "c": 7.444}, "sites": [["Ca", "4a", 0, 0.023, 0], ["Ca", "4a", 0, 0.1982, 0.3198], ["Mg", "4a", 0, 0.401, 0.1697], ["Bi", "4a", 0, 0.178, 0.7752], ["Bi", "4a", 0, 0.433, 0.7798]], "relaxed_in": "r²SCAN+rVV10", "starting_structure": "a calculated one from the Open Quantum Materials Database"}, "values": {"refractive_index_at_long_wavelengths": 3.47, "electronic_permittivity": 12.0, "refractive_index_at_589_nm": 4.28, "refractive_index_at_589_nm_by_polarisation": {"along a": 4.3, "along b": 4.28, "along c": 4.28}, "birefringence_at_long_wavelengths": 0.101, "birefringence_at_589_nm": 0.018, "abbe_number": null, "onset_of_direct_absorption_at_1_per_μm_eV": 0.86, "onset_above_band_gap_eV": 0.59, "onset_of_direct_absorption_at_10_per_μm_eV": 1.77, "direct_absorption_at_589_nm_per_μm": 22, "efficiency_of_an_ideal_solar_cell_0.5_μm_thick_by_direct_absorption_percent": 2.7}, "ground_state": {"method": "r²SCAN+rVV10", "program": "dft", "energy_above_hull_meV_per_atom": 0, "magnetic_order": "none"}, "notes_on_the_results": {"notes": ["Every transition is moved up by 0.07 eV, which without the coupling would make the least direct gap 1.02 eV, as in HSE06. The coupling narrows r²SCAN's least direct gap by 0.39 eV, to 0.56 eV, which the shift makes 0.63 eV. It narrows r²SCAN's band gap by 0.47 eV, and the same change turns the 0.73 eV in HSE06 into 0.26 eV.", "Some polarisation reaches 1 per μm at 0.71 eV, and at 0.89 eV all of them do, a spread of 0.18 eV. By axis, it is first reached at 0.87 eV along a, 0.89 eV along b and 0.71 eV along c.", "Up to 8 eV, the mean ε₂, smoothed, has a peak of 17 at 3.1 eV.", "Light of 589 nm lies above the direct gap, so the index there is the real part of a complex one, which we haven't tested and which can change fast with the wavelength. The mean index doesn't rise from 656 nm to 486, where it is 4.21 and 4.12, so it has no Abbe number.", "Sunlight (AM1.5G) offers 69.0 mA/cm² above the band gap of 0.26 eV, of which a film 500 nm thick on a mirror, with no reflection at its front, absorbs 55.4 by direct transitions. With only the radiative loss of a perfect absorber with that gap, a film's efficiency would be 2.7%.", "Without the coupling, by the same functional and shift, absorption would reach 1 per μm at 1.30 eV, which is 0.57 eV above its band gap of 0.73 eV; the spread between polarisations would be 0.37 eV; at 589 nm the absorption would be 11 per μm and the index 4.38; a film's efficiency would be 15.7%.", "The coupling could be strong enough here to have inverted the bands, which this crystal's symmetry wouldn't show. If it has, this isn't an ordinary insulator's spectrum."]}, "run_times": {"this_property": ["r²SCAN single point, 2 runs (10 atoms): 10 s (36 k-points) and 19 s (144 k-points) on 4 vCPUs (AMD EPYC).", "r²SCAN single point with band energies (10 atoms, 120 k-points, bands at 102 k-points): 20 s on 16 vCPUs (AMD EPYC).", "r²SCAN single point with band energies, 2 runs (10 atoms, 120 k-points): 25 s (bands at 14 k-points) and 26 s (bands at 24 k-points) on 4 vCPUs (AMD EPYC).", "HSE06 single point with band energies (10 atoms, 48 k-points, bands at 2 k-points): 40 s on 16 vCPUs (AMD EPYC).", "r²SCAN+SOC single point with band energies (10 atoms, 48 k-points, with a search for the band edges over many further k-points): 48 s on 16 vCPUs (AMD EPYC).", "r²SCAN+SOC ground state and band symmetries (10 atoms, 144 k-points): 1.7 min on 16 vCPUs (AMD EPYC).", "r²SCAN+SOC single point with independent-particle optics (10 atoms, 80 k-points, 2,160-point k-mesh for the optics, 150 empty bands): 33 min on 32 vCPUs (AMD EPYC).", "r²SCAN single point with independent-particle optics (10 atoms, 80 k-points, 2,160-point k-mesh for the optics, 75 empty bands): 6.1 min on 16 vCPUs (AMD EPYC).", "r²SCAN single point with independent-particle optics (10 atoms, 144 k-points, 75 empty bands): 15 min on 4 vCPUs (AMD EPYC).", "Together these used 21 vCPU-hours."]}}